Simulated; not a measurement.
{"formula": "NiS2", "space_group": "Pa-3", "property": "the elastic constants, and the bulk, shear and Young's moduli", "method": {"name": "small strains, starting from the crystal as relaxed in LAK", "program": "VASP 6.6.1", "run_in": "LAK", "as_run": ["VASP strained the relaxed crystal, in LAK."], "in_general": "The cell is strained slightly along each independent direction, its atoms are relaxed, and the elastic constants are read from the stresses, in the ground state's own method and magnetic order. The moduli are Hill's means for a dense polycrystal at 0 K. They say how a perfect crystal gives at first, and nothing of when it yields or breaks. Our DFT code, VASP or ABINIT gives the forces and stresses, and our own scripts fit the constants to them. Outside our DFT code they also relax the atoms, and they correct VASP's stress for its cutoff."}, "notes": ["VASP strained the relaxed crystal, in LAK."], "values": {"bulk_modulus_in_GPa": 79, "shear_modulus_in_GPa": 57, "Young's_modulus_in_GPa": 138}, "structure": {"cell": {"a": 5.84}, "sites": [["Ni", "4a", 0, 0, 0], ["S", "8c", 0.3982, 0.3982, 0.3982]], "relaxed_in": "LAK", "starting_structure": "a measured one from the Crystallography Open Database"}, "notes_on_the_results": {"notes": ["Elastic constants in GPa (atoms relaxed under strains of about 1%, averaged over magnetic domains): C₁₁ = 153, C₁₂ = 42.7, C₄₄ = 58.6.", "A polycrystal, by Hill's mean: bulk modulus 79.3 GPa, shear modulus 57.1 GPa, Young's modulus 138 GPa, Poisson's ratio 0.21."]}, "run_times": {"this_calculation": ["The learned potential PET-OMat, finite-difference Hessian to precondition DFT's relaxation, 5 runs (24 atoms): 10 to 12 s each on 4 vCPUs (AMD EPYC), summing to 55 s.", "VASP, LAK relaxation in a fixed cell for the elastic constants, 5 runs (24 atoms, 4×4×4 k-mesh, spin-polarised): from 14 min (3 steps) to 67 min (5 steps) on 32 vCPUs, summing to 3.8 h.", "Together these used 122 vCPU-hours."]}}